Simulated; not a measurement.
{"formula": "Ni2CrO2(BO3)", "space_group": "Pbam", "property": "refractive index and optical absorption", "method": {"name": "r²SCAN+U by independent particles, moved to HSE06's gap, without excitons, local fields, phonons or spin–orbit coupling", "program": "dft", "known_error": "We have no test on magnets, and in our tests on 54 other crystals with direct gaps over 1.2 eV, it missed the refractive index measured below the gap by 3% on average."}, "notes": ["In a magnet one shift for all transitions is crude, and those within an ion's own shell, which colour many such crystals, are missing.", "The onsets share the error of HSE06's gap. In our tests on 44 magnetic insulators of 3d metals, HSE06 missed the measured gap, mostly an edge of absorption, by 0.7 eV on average, and was usually too wide.", "Coordinates of k are in the reciprocal axes of the conventional cell.", "The remaining notes are on the crystal's structure and ground state.", "In our tests on oxides, the gap in r²SCAN with a U missed measured ones by 0.5 eV on average, and was about as often too wide as too narrow.", "r²SCAN+U can choose the wrong magnetic order, or give one to a crystal that really has none."], "structure": {"cell": {"a": 9.227, "b": 12.109, "c": 2.991}, "sites": [["Ni", "2a", 0, 0, 0], ["Ni", "2d", 0, 0.5, 0.5], ["Ni", "4g", -0.0004, 0.2811, 0], ["Cr", "4h", 0.2408, 0.1138, 0.5], ["B", "4h", 0.2294, 0.8608, 0.5], ["O", "4g", 0.1099, 0.1431, 0], ["O", "4g", 0.1192, 0.577, 0], ["O", "4h", 0.1222, 0.3593, 0.5], ["O", "4h", 0.1525, 0.9591, 0.5], ["O", "4h", 0.1548, 0.762, 0.5]], "relaxed_in": "r²SCAN+U (U = 2.4 eV on Ni and 1 eV on Cr)", "starting_structure": "a calculated one from the Materials Project"}, "values": {"refractive_index_at_long_wavelengths": 1.99, "electronic_permittivity": 3.97, "refractive_index_at_589_nm": 2.03, "refractive_index_at_589_nm_by_polarisation": {"along a": 2.06, "along b": 2.0, "along c": 2.04}, "birefringence_at_long_wavelengths": 0.052, "birefringence_at_589_nm": 0.059, "abbe_number": 35, "onset_of_direct_absorption_at_1_per_μm_eV": 4.81, "onset_above_band_gap_eV": 0.34, "onset_of_direct_absorption_at_10_per_μm_eV": 5.08, "direct_absorption_at_589_nm_per_μm": 0, "efficiency_of_an_ideal_solar_cell_0.5_μm_thick_by_direct_absorption_percent": 0.0}, "ground_state": {"method": "r²SCAN+U", "program": "dft", "energy_above_hull_meV_per_atom": 0, "magnetic_order": "antiferromagnetic"}, "notes_on_the_results": {"notes": ["Every transition is moved up by 1.41 eV, which makes the least direct gap 4.62 eV, as in HSE06. The band gap in HSE06 is 4.47 eV, and without phonons nothing is absorbed between the two.", "The transition across r²SCAN+U's least direct gap, at the zone-boundary point k = (0.5, 0, 0), is forbidden or nearly so: its Kane energy 2|p|²/m is under 0.01 eV. The first transition at that point whose mean Kane energy is 1 eV or more lies 1.65 eV higher.", "Some polarisation reaches 1 per μm at 4.74 eV, and at 4.86 eV all of them do, a spread of 0.11 eV. By axis, it is first reached at 4.86 eV along a, 4.74 eV along b and 4.80 eV along c.", "Up to 12 eV, the mean ε₂, smoothed by 0.1 eV, has peaks of 4.0 at 6.6 eV and 4.3 at 8.7 eV."]}, "run_times": {"this_property": ["HSE06 single point with band energies (36 atoms, 24 k-points, bands at 5 k-points, spin-polarised): 97 s on 16 vCPUs (AMD EPYC).", "r²SCAN+U single point with independent-particle optics (36 atoms, 108 k-points, 54-point k-mesh for the optics, 310 bands, k·p interpolation between the k-points, spin-polarised): 2.2 min on 16 vCPUs (AMD EPYC).", "r²SCAN+U single point with independent-particle optics (36 atoms, 108 k-points, 1 k-point for the optics, 110 empty bands, spin-polarised): 2.0 min on 16 vCPUs (AMD EPYC).", "Together these used 93 vCPU-minutes."]}}